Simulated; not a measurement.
{"formula": "CuPN2", "space_group": "I-42d", "property": "point defect", "of": {"defect": "interstitial Cu"}, "method": {"name": "HSE06 supercell at one k-point, with the atoms held where r²SCAN left them after a search in PBEsol, and corrected for its size", "program": "VASP 6.6.1, with our DFT code for the band gap and the permittivities, and pydefect 0.10.1 for the correction", "known_error": "This sort of defect wasn't checked systematically, but donors' levels deeper than 0.1 eV were 0.3 eV from measured ones on average, and anion vacancies' 0.5 eV."}, "notes": ["Charges from +3 to −1 were calculated, in a supercell of 96 atoms whose images lie 9.9 Å apart. There, at one mean-value k-point, away from Γ, VASP relaxed ten defect structures with PBEsol, and then, with r²SCAN, the best at each charge that the defect held. A relaxation stops, often at its first step in the second functional, once it is predicted to gain under 4 meV more in the first or 8 meV in the second, and that gain is counted. One that runs out of steps may have up to 50 meV left. The size correction (after Kumagai and Oba) uses a static permittivity of 10.3 to 10.4 by axis.", "Where Cu has a partly filled d or f shell, its levels are less sure, since its structures and spins are r²SCAN's, and a hybrid too can misplace such a shell.", "Only its likeliest places were calculated, so a lower one may have been missed. Only the nearest neighbours are listed, so longer bonds may be left out.", "The remaining notes are on the crystal's structure and ground state.", "The gap in r²SCAN is typically 20 to 30% too narrow, by our tests."], "caution": "Some of these results are doubtful; see the notes after them.", "values": {"host_band_gap_eV": 3.29, "stable_charges": [1, -1], "further_charges_may_be_stable": true, "transition_levels": [{"charges": "+1/-1", "above_valence_band_eV": 3.16, "below_conduction_band_eV": 0.13}]}, "structure": {"cell": {"a": 4.461, "c": 7.692}, "sites": [["Cu", "4a", 0, 0, 0], ["P", "4b", 0, 0, 0.5], ["N", "8d", 0.3341, 0.25, 0.125]], "relaxed_in": "r²SCAN", "starting_structure": "a calculated one from the Materials Project"}, "ground_state": {"method": "r²SCAN", "program": "our DFT code", "energy_above_hull_meV_per_atom": 16, "magnetic_order": "none"}, "notes_on_the_results": {"notes": ["VASP then ran HSE06 on three of the defect's structures and on the perfect cell, with the atoms held. Those are the states that were stable in r²SCAN or might become so, and the hybrid hasn't tested any other charge. The valence-band top is the perfect cell's highest level, moved by r²SCAN's step from its k-point to the true top, and the gap of 3.3 eV is HSE06's by our DFT code.", "As the Fermi level rises through the gap, the defect's charge goes from +1 to −1. (+1/−1) lies 3.16 eV above the valence-band top and 0.13 eV below the conduction-band bottom. It takes more than one electron at once, but there the charge 0 lies 0.08 eV higher by a hydrogen-like estimate, so near that a negative U isn't shown.", "Counting from the valence-band top, the study from r²SCAN's energies, in the same gap, has (+1/−1) at 3.16 eV.", "At a charge of +1, it has 2 N at 1.85 Å and 1 Cu at 2.16 Å, and one Cu atom has moved 1.2 Å away from it. At a charge of −1, it has 2 N at 1.89 to 2.01 Å, 2 Cu at 2.14 to 2.23 Å and 1 P at 2.24 Å, and one Cu atom has moved 1.0 Å away from it.", "HSE06 often makes so wide a gap too narrow, by a few tenths of an eV or, in the widest, by over 2 eV, so levels may lie further from one edge or both than is given, and one just inside the true gap may be missed."]}, "run_times": {"this_property": ["Our DFT code, r²SCAN single point (8 atoms, 5×5×5 k-mesh): 5 s on 4 vCPUs (AMD EPYC).", "Our DFT code, HSE06 single point with band energies (8 atoms, 5×5×5 k-mesh, bands at 2 k-points): 12 s on 16 vCPUs (AMD EPYC).", "Our DFT code, r²SCAN single point with band energies (8 atoms, 245 k-points, bands at 4 k-points): 7 s on 4 vCPUs (AMD EPYC).", "Our DFT code, r²SCAN DFPT Γ-point phonons, permittivity and Born charges with their ground state (8 atoms, 200 k-points, further k-points of its own for the field's response): 14 s on 16 vCPUs (AMD EPYC).", "pydefect, finite-size charge corrections, 12 runs: 2 to 4 s each on 4 vCPUs (AMD EPYC), summing to 35 s.", "Its runs, timed or not, include those on the perfect crystal, and the semilocal search for the defect's structures."]}}